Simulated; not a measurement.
{"material": "amorphous Ca₀.₈Sc₀.₂O₁.₁ on GaN", "family": "amorphous insulators on GaN and silicon carbide", "design": {"channel": "GaN", "host": "Ca", "guest": "Sc", "share": 0.2, "nitrogen": 0}, "what": "one cell of amorphous Ca₀.₈Sc₀.₂O₁.₁", "formula": "Ca40Sc10O55", "method": "Quenched from the melt with the learned potential PET-MAD, which also gave the vibrations, and relaxed with its cell in r²SCAN (our DFT code). The gap with vibrations is from one snapshot, so its difference from the gap at rest is noisy. A gap is at Γ. It passes over one filled level for every 20 anions, and up to as many empty ones that are spread over fewer than ten atoms. Our DFT code is version 0.2.0, and VASP is version 6.6.1, in our patched build r10. PET-MAD gives forces in two ways, as the gradient of its energy and by a quicker direct prediction, which needn't agree with it. This cell was quenched with the gradient, and the glasses in the method's own check against measurements with the direct forces. The optical permittivity is from r²SCAN in VASP.", "check_against_measurements": {"summary": "Barriers for holes were compared with 18 photoemission values from three groups, mostly of simple oxides on GaN. A change of insulator within one group's values was 0.63 eV off, against 1.03 eV for predicting no change, but among the metal oxides alone it was hardly better than predicting no change. Barriers for electrons failed the same check (1.6 eV off, no better than no change), and oxynitrides, the interface's own dipole and the other properties are unchecked.", "properties": {"barrier for holes": {"bar": "missed, with an error in a change of 0.63 eV, where 0.5 was allowed and predicting no change gives 1.03", "least_change_taken_as_resolved": "0.65 eV"}}, "failed": {"barrier for electrons": "an error in a change of 1.63 eV, against a bar of 0.50 and 1.60 for predicting no change"}}, "known_limit": "Against 12 measured cases on GaN and SiC, ten of this method's conduction edges were within about 0.8 eV, as often high as low. MgO's was about 3 eV too low, and that of an oxide of Al and Ti 1.5 eV too high. So a change in the barrier for electrons between insulators was no better than predicting none.", "caveats": ["By our own rule, a cell is partly crystallised if its cations' strongest Bragg peak is over half a perfect crystal's. Glassy ones have 0.15 to 0.4 of it, and some lie between.", "The hybrid's gaps of these glasses can miss those of real films by about 2 eV either way. Silica's is 9.9 eV against a measured 8.9 (Afanas'ev and Stesmans, 2000), and MgO's barriers on GaN are 2.3 eV for holes and 0.1 for electrons, against a measured 1.2 and 2.8 (Supardan and colleagues, 2019)."], "quench_ps": 13.8, "partly_crystallised": false, "density_g_cm3": 2.925, "optical_permittivity_zz": 3.301, "gap_ev": {"r2scan": 3.045, "hse06": 3.999, "dielectric_dependent_pbe0": 5.178, "dielectric_dependent_pbe0_with_vibrations": 4.87}, "cations": {"Ca": {"anions_around": 5.275, "median_bond_angstrom": 2.336}, "Sc": {"anions_around": 4.8, "median_bond_angstrom": 2.027}}, "largest_force_left_ev_angstrom": 0.048, "structure_from_learned_potential": {"lattice_angstrom": [[11.85, 0.0, 0.0], [0.0, 11.85, 0.0], [0.0, 0.0, 11.85]], "sites_fractional": [["O", 0.854, 0.4729, 0.252], ["Sc", 0.6185, 0.3955, 0.5947], ["O", 0.8349, 0.7447, 0.632], ["Sc", 0.594, 0.1968, 0.007], ["O", 0.2869, 0.4909, 0.8245], ["O", 0.9496, 0.748, 0.3938], ["Ca", 0.1018, 0.1864, 0.3568], ["Ca", 0.8046, 0.098, 0.2483], ["Ca", 0.1934, 0.5206, 0.9964], ["Ca", 0.6193, 0.9424, 0.4368], ["Ca", 0.7843, 0.9897, 0.0064], ["Ca", 0.0122, 0.7421, 0.052], ["Ca", 0.3982, 0.35, 0.8803], ["O", 0.8153, 0.3983, 0.9963], ["O", 0.3835, 0.8596, 0.1649], ["Sc", 0.7948, 0.566, 0.11], ["Ca", 0.9024, 0.3938, 0.6186], ["O", 0.0055, 0.5521, 0.0807], ["O", 0.112, 0.8032, 0.1991], ["Ca", 0.2125, 0.9062, 0.0635], ["O", 0.142, 0.0168, 0.444], ["O", 0.2975, 0.2341, 0.7421], ["Ca", 0.8467, 0.2548, 0.8642], ["Ca", 0.1639, 0.5695, 0.6988], ["Sc", 0.0335, 0.122, 0.1024], ["O", 0.2418, 0.7023, 0.0242], ["O", 0.607, 0.7552, 0.732], ["Sc", 0.6674, 0.7362, 0.9045], ["O", 0.9376, 0.9907, 0.1501], ["Ca", 0.3304, 0.4305, 0.2823], ["Ca", 0.6054, 0.5177, 0.3477], ["Ca", 0.7313, 0.8971, 0.6983], ["O", 0.1037, 0.2904, 0.027], ["Ca", 0.6175, 0.1819, 0.7156], ["O", 0.563, 0.3541, 0.9811], ["O", 0.9604, 0.2145, 0.2283], ["O", 0.8531, 0.715, 0.1747], ["O", 0.1829, 0.0865, 0.1988], ["Ca", 0.4939, 0.9746, 0.0624], ["Sc", 0.1325, 0.4367, 0.465], ["Sc", 0.8015, 0.7807, 0.3205], ["O", 0.5187, 0.4009, 0.7386], ["Ca", 0.4485, 0.8667, 0.7196], ["Ca", 0.3071, 0.9664, 0.3183], ["O", 0.7883, 0.94, 0.3536], ["Ca", 0.27, 0.2181, 0.0819], ["O", 0.7411, 0.2285, 0.3659], ["Ca", 0.2129, 0.8631, 0.5594], ["O", 0.5854, 0.0023, 0.6239], ["O", 0.325, 0.4048, 0.0884], ["Ca", 0.3191, 0.0679, 0.8393], ["O", 0.4729, 0.043, 0.3787], ["O", 0.5099, 0.3747, 0.2742], ["Ca", 0.9403, 0.7592, 0.8003], ["O", 0.3318, 0.7239, 0.6776], ["O", 0.0804, 0.7671, 0.6549], ["O", 0.6477, 0.7454, 0.3942], ["O", 0.7502, 0.4563, 0.4905], ["O", 0.2321, 0.2834, 0.466], ["O", 0.7908, 0.8645, 0.8663], ["Ca", 0.5438, 0.7432, 0.2235], ["O", 0.9891, 0.3258, 0.457], ["O", 0.0528, 0.1182, 0.7357], ["O", 0.1598, 0.5134, 0.3193], ["Sc", 0.9727, 0.6984, 0.5514], ["O", 0.6438, 0.5873, 0.1713], ["Ca", 0.5041, 0.474, 0.1067], ["Ca", 0.3592, 0.3561, 0.6071], ["Ca", 0.4206, 0.7377, 0.9968], ["Ca", 0.3741, 0.6444, 0.486], ["O", 0.9827, 0.3722, 0.7827], ["O", 0.738, 0.3319, 0.7093], ["Ca", 0.2079, 0.7663, 0.8359], ["Ca", 0.4475, 0.5831, 0.747], ["O", 0.6483, 0.0895, 0.1265], ["Ca", 0.9423, 0.509, 0.9011], ["O", 0.2637, 0.5042, 0.5489], ["Ca", 0.2655, 0.7058, 0.2399], ["O", 0.685, 0.133, 0.8815], ["O", 0.2988, 0.7986, 0.4078], ["O", 0.1706, 0.0768, 0.9595], ["Ca", 0.0029, 0.6069, 0.2676], ["Ca", 0.6778, 0.6608, 0.5705], ["O", 0.7914, 0.6247, 0.93], ["Ca", 0.0247, 0.9185, 0.3098], ["O", 0.5997, 0.8221, 0.0354], ["Sc", 0.8431, 0.355, 0.3729], ["O", 0.5285, 0.26, 0.5457], ["O", 0.4312, 0.1476, 0.9818], ["Sc", 0.0382, 0.0261, 0.8688], ["O", 0.5393, 0.6094, 0.916], ["Ca", 0.174, 0.1323, 0.6003], ["O", 0.0697, 0.632, 0.8549], ["O", 0.4253, 0.6028, 0.2846], ["O", 0.5327, 0.5415, 0.5495], ["Ca", 0.4305, 0.0951, 0.5503], ["Ca", 0.1253, 0.272, 0.8365], ["Ca", 0.5604, 0.2162, 0.3438], ["O", 0.0219, 0.5386, 0.5614], ["O", 0.9282, 0.1127, 0.9578], ["O", 0.3123, 0.9959, 0.6559], ["Ca", 0.6666, 0.459, 0.8742], ["O", 0.0637, 0.8659, 0.9107], ["O", 0.3691, 0.891, 0.8989], ["Ca", 0.9615, 0.3701, 0.1212]]}, "structure_after_r2scan": {"lattice_angstrom": [[11.819, 0.099, 0.153], [0.099, 11.987, -0.055], [0.153, -0.055, 11.756]], "sites_fractional": [["O", 0.852, 0.4708, 0.2488], ["Sc", 0.6201, 0.3955, 0.5958], ["O", 0.8285, 0.7368, 0.6373], ["Sc", 0.603, 0.1891, 0.9986], ["O", 0.2699, 0.4599, 0.8144], ["O", 0.9424, 0.7478, 0.3939], ["Ca", 0.1005, 0.1892, 0.3616], ["Ca", 0.8006, 0.0986, 0.2474], ["Ca", 0.1955, 0.5167, 0.9967], ["Ca", 0.6118, 0.9423, 0.4365], ["Ca", 0.7966, 0.9891, 0.0018], ["Ca", 0.0247, 0.7373, 0.0518], ["Ca", 0.4083, 0.3447, 0.8793], ["O", 0.8233, 0.3968, 0.9878], ["O", 0.3768, 0.863, 0.168], ["Sc", 0.7982, 0.5664, 0.1071], ["Ca", 0.9014, 0.4046, 0.6128], ["O", 0.0068, 0.5493, 0.0789], ["O", 0.1109, 0.8093, 0.2043], ["Ca", 0.2106, 0.9118, 0.0712], ["O", 0.1366, 0.0182, 0.447], ["O", 0.3161, 0.2206, 0.732], ["Ca", 0.8661, 0.2545, 0.8525], ["Ca", 0.1639, 0.5728, 0.697], ["Sc", 0.0365, 0.1264, 0.1083], ["O", 0.2333, 0.7033, 0.0227], ["O", 0.5954, 0.7432, 0.7348], ["Sc", 0.6598, 0.728, 0.9099], ["O", 0.9448, 0.9985, 0.1569], ["Ca", 0.3318, 0.4361, 0.2776], ["Ca", 0.6095, 0.5119, 0.3457], ["Ca", 0.7175, 0.8832, 0.7018], ["O", 0.1106, 0.2951, 0.0192], ["Ca", 0.6411, 0.1723, 0.7014], ["O", 0.5712, 0.3462, 0.9799], ["O", 0.9549, 0.224, 0.2333], ["O", 0.8559, 0.7138, 0.1713], ["O", 0.1852, 0.0969, 0.2028], ["Ca", 0.4965, 0.9707, 0.0651], ["Sc", 0.1326, 0.4368, 0.4643], ["Sc", 0.798, 0.7813, 0.3168], ["O", 0.523, 0.4113, 0.741], ["Ca", 0.4393, 0.8589, 0.7159], ["Ca", 0.3055, 0.9718, 0.3248], ["O", 0.7837, 0.9402, 0.3492], ["Ca", 0.2734, 0.2202, 0.0799], ["O", 0.7372, 0.2287, 0.368], ["Ca", 0.2047, 0.8663, 0.5589], ["O", 0.5817, 0.9974, 0.6262], ["O", 0.3311, 0.4054, 0.0826], ["Ca", 0.3271, 0.0653, 0.8424], ["O", 0.4669, 0.0496, 0.3879], ["O", 0.5099, 0.3747, 0.2762], ["Ca", 0.9349, 0.765, 0.804], ["O", 0.3233, 0.7154, 0.6839], ["O", 0.0717, 0.7742, 0.654], ["O", 0.6452, 0.747, 0.3946], ["O", 0.75, 0.4583, 0.4885], ["O", 0.2274, 0.2819, 0.4746], ["O", 0.7748, 0.857, 0.8699], ["Ca", 0.5417, 0.7383, 0.2248], ["O", 0.9882, 0.3304, 0.4547], ["O", 0.0514, 0.1379, 0.7429], ["O", 0.1568, 0.5109, 0.3163], ["Sc", 0.9689, 0.7004, 0.552], ["O", 0.646, 0.585, 0.1713], ["Ca", 0.5099, 0.4731, 0.1024], ["Ca", 0.3593, 0.3616, 0.611], ["Ca", 0.4129, 0.7384, 0.0015], ["Ca", 0.3745, 0.6428, 0.4862], ["O", 0.9916, 0.3834, 0.7719], ["O", 0.7433, 0.3322, 0.7054], ["Ca", 0.2007, 0.7761, 0.836], ["Ca", 0.4539, 0.5866, 0.7489], ["O", 0.6546, 0.081, 0.1176], ["Ca", 0.9454, 0.5128, 0.8963], ["O", 0.264, 0.5052, 0.5425], ["Ca", 0.2622, 0.7119, 0.2466], ["O", 0.7001, 0.1308, 0.871], ["O", 0.3028, 0.8013, 0.4123], ["O", 0.1775, 0.0752, 0.9656], ["Ca", 0.9974, 0.6, 0.2697], ["Ca", 0.6777, 0.6538, 0.5645], ["O", 0.7871, 0.6195, 0.9292], ["Ca", 0.0155, 0.9197, 0.3172], ["O", 0.59, 0.8113, 0.0436], ["Sc", 0.8469, 0.3474, 0.3639], ["O", 0.5327, 0.2597, 0.5516], ["O", 0.4391, 0.1435, 0.9788], ["Sc", 0.0476, 0.0378, 0.8716], ["O", 0.5314, 0.6013, 0.9251], ["Ca", 0.1738, 0.1332, 0.6037], ["O", 0.0686, 0.6408, 0.8564], ["O", 0.4213, 0.6035, 0.2804], ["O", 0.5302, 0.5403, 0.5472], ["Ca", 0.4263, 0.101, 0.5678], ["Ca", 0.1429, 0.2957, 0.8253], ["Ca", 0.5545, 0.2195, 0.3544], ["O", 0.023, 0.5438, 0.5592], ["O", 0.9331, 0.1175, 0.9646], ["O", 0.3041, 0.9883, 0.6597], ["Ca", 0.6723, 0.4527, 0.8722], ["O", 0.0508, 0.8758, 0.9114], ["O", 0.3673, 0.8874, 0.8984], ["Ca", 0.962, 0.3696, 0.1132]]}, "run_times": ["r²SCAN and HSE06 on the channel's crystal in our DFT code (4 atoms): 11 s on 16 vCPUs (Intel Xeon).", "melt and quench of the insulator on the channel with PET-MAD, 10 runs (303 atoms): 678 to 3,423 s each on 16 vCPUs (AMD EPYC, Intel Xeon).", "r²SCAN relaxation of the stack in our DFT code, 10 runs (393 atoms): 610 to 967 s each on 16 vCPUs (AMD EPYC, Intel Xeon).", "melt, quench and vibrations of the glass with PET-MAD, on its energy's gradient, 6 runs (105 atoms): 3,314 to 3,418 s each on 4 vCPUs (AMD EPYC).", "r²SCAN relaxation of the glass in our DFT code, 6 runs (105 atoms): 95 to 389 s each on 16 vCPUs (AMD EPYC, Intel Xeon).", "levels of the glass in our DFT code, once with HSE06 and twice with dielectric-dependent PBE0, 6 runs (105 atoms): 252 to 461 s each on 16 vCPUs (AMD EPYC)."]}